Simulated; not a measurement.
{"formula": "CsMnS3", "space_group": "P-1", "property": "relaxed structure and formation energy", "method": {"name": "r²SCAN+rVV10", "program": "dft"}, "notes": ["A learned potential took the relaxation's first steps, and DFT finished it. No distortion of lower symmetry was looked for, except any that an order of spins or orbitals brings, so the crystal may be unstable against one.", "The hull is built from a list of measured and predicted phases of these elements, in the same method. Most of those were relaxed by a learned potential and then loosely by DFT, which in a few left the potential's cell as it was.", "In our tests the cohesive energies of 22 transition metals missed by 0.4 eV per atom on average, and a compound carries its elements' errors in proportion.", "The states at the Fermi level are averaged over about 0.1 eV.", "A label such as S1 counts that element's sites, in the structure's order.", "The formation energy is relative to bcc Cs, antiferromagnetic δ-Mn (lower in r²SCAN+rVV10 than its usual form) and orthorhombic S₈.", "Our list of phases has no other structure of this formula, so none was compared.", "Without a U, r²SCAN+rVV10 can turn an insulating sulfide or selenide with moments into a metal, as r²SCAN did GaV₄S₈ in our tests, though most such metals had no gap in HSE06 either.", "r²SCAN+rVV10 can give a metal moments that are too large, or that the real one lacks, and can choose the wrong order."], "caution": "Some of these results are doubtful; see the notes after them.", "structure": {"cell": {"a": 6.287, "b": 7.198, "c": 7.19, "alpha": 95.04, "beta": 108.85, "gamma": 114.37}, "sites": [["Cs", "2i", 0.2241, 0.3634, 0.1765], ["Mn", "2i", 0.2302, 0.9345, 0.5154], ["S", "2i", 0.1772, 0.6189, 0.5947], ["S", "2i", 0.1866, 0.1798, 0.6943], ["S", "2i", 0.3555, 0.9323, 0.2541]], "relaxed_in": "r²SCAN+rVV10", "before_relaxation": {"source": "a calculated one from the Open Quantum Materials Database", "space_group": "P-1", "cell": {"a": 6.214, "b": 7.204, "c": 7.694, "alpha": 101.29, "beta": 107, "gamma": 112.05}, "sites": [["Cs", "2i", 0.2208, 0.3553, 0.1714], ["Mn", "2i", 0.2285, 0.9327, 0.5127], ["S", "2i", 0.1789, 0.6265, 0.583], ["S", "2i", 0.1855, 0.195, 0.6872], ["S", "2i", 0.3571, 0.9303, 0.2676]]}}, "values": {"formation_energy_eV_per_atom": -0.94, "energy_above_hull_meV_per_atom": 61, "cohesive_energy_eV_per_atom": 3.63, "band_gap_eV": 0.0, "states_at_fermi_level_per_eV_per_atom": 0.3, "unenhanced_sommerfeld_coefficient_mJ_per_K2_per_mol_of_atoms": 0.7, "density_g_per_cm3": 3.48, "volume_Å3_per_atom": 27.11, "magnetic_order": "ferromagnetic", "kind_of_order_is_decided_in_this_method": false, "net_moment_μB_per_formula_unit": 3.0, "dimensions_of_bonding": 3, "is_polar": false, "nearest_neighbours_Å": {"S–S": 2.06, "Mn–S": 2.25, "Cs–S": 3.46}, "neighbours": {"Cs": "10 S at 3.46 to 4.10 Å and 2 Mn at 4.10 and 4.19 Å [1 more S at 4.69 Å]", "Mn": "5 S at 2.25 to 2.31 Å [MnS₅ trigonal bipyramid]", "S1": "1 S at 2.06 Å, 1 Mn at 2.31 Å (S–S–Mn 110°) and 3 Cs (1 at 3.46, 1 at 3.53 and 1 at 3.54 Å)", "S2": "2 Mn at 2.25 and 2.29 Å (95° apart) and 4 Cs (2 at 3.50 to 3.55 and 2 at 4.08 to 4.10 Å)", "S3": "2 Mn at 2.26 and 2.31 Å (89° apart) and 3 Cs (1 at 3.54, 1 at 3.57 and 1 at 3.78 Å)"}, "shortest_distances_of_other_pairs_Å": {"Mn–Mn": 3.21}, "lowest_mixture_of_other_formulas": [{"formula": "Cs2S5", "space_group": "P2_12_12_1", "share_of_atoms": 0.4, "formation_energy_eV_per_atom": -0.779, "structure_is_from": "the Materials Project"}, {"formula": "Cs2Mn3S4", "space_group": "Ibam", "share_of_atoms": 0.386, "formation_energy_eV_per_atom": -1.342, "structure_is_from": "the Materials Project"}, {"formula": "MnS2", "space_group": "P-3m1", "share_of_atoms": 0.214, "formation_energy_eV_per_atom": -0.8, "structure_is_by_analogy": true}], "energy_above_that_mixture_meV_per_atom": 61}, "notes_on_the_results": {"notes": ["Through its 5 S, Mn shares edges with 2 Mn. That count leaves out Cs.", "The magnetic order is undecided, since the lowest states are too close to rank with confidence.", "It has no gap, as the valence and conduction bands overlap, by at least 0.43 eV."], "on_the_method": {"known_error": "On compounds with a large volume per atom in our tests, it missed measured formation enthalpies by 0.06 eV per atom and volumes by 1.7% on average. Its competing phases and elements may have used any of our builds. Put on one zero, their energies agreed within 0.13 meV per atom in nine of ten, but about one magnetic run in fifty ended in another state."}}, "run_times": {"relaxation_and_ground_state": ["The learned potential PET-OMat, first guess at the structure, which DFT may not use (10 atoms): 9 s on 4 vCPUs (AMD EPYC).", "r²SCAN+rVV10 single point, 30 runs (spin-polarised): from 6 s (10 atoms, 144 k-points, light settings) to 59 s (20 atoms, 168 k-points) on 16 vCPUs, summing to 8.8 min.", "r²SCAN+rVV10 relaxation, 3 runs (spin-polarised): from 16 s (10 atoms, 150 k-points, 2 steps) to 1.7 min (20 atoms, 80 k-points, 8 steps) on 16 vCPUs (Intel Xeon), summing to 2.8 min.", "r²SCAN+rVV10 single point with band energies, 5 runs (10 atoms, 336 k-points, spin-polarised): from 42 s (bands at 29 k-points) to 75 s (bands at 445 k-points) on 16 vCPUs (Intel Xeon), summing to 4.2 min.", "Together these used 4.2 vCPU-hours."]}}